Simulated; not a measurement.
{"formula": "In2SnTe4", "space_group": "I-4", "property": "large polarons", "method": {"name": "r²SCAN+rVV10, by Fröhlich's model and Feynman's solution of it, from the band masses, the Born charges and the vibrations at Γ, with the response to a field in r²SCAN", "program": "dft", "known_error": "In our tests on six simple semiconductors and halides, the electrons' coupling lay within 20% of the value that follows from measurements in five (listed by Devreese, arXiv:cond-mat/0004497) and was half of it in CuCl (whose measured phonon we took from memory), and holes, edges of d or f bands and compounds of Pb, Bi or Po weren't tested."}, "notes": ["Spin–orbit coupling is left out. Where an edge is made of the levels of In or Sn or Te, other than s levels, it can change that carrier's mass severalfold, and the other values change with the mass.", "Masses are in electron masses, at the polar phonons' energy from each band edge, and α is the Fröhlich coupling. The model leaves out short-range forces, which can trap a carrier whatever its α.", "Here k is in the reciprocal vectors of the cell that is given."], "caution": "Some of these results are doubtful; see the notes after them.", "values": {"electron_frohlich_coupling": 0.662, "electron_polaron_binding_meV": 9.4, "electron_polaron_mass_m_e": 0.33, "hole_frohlich_coupling": 0.853, "hole_polaron_binding_meV": 12, "hole_polaron_mass_m_e": 0.47, "mean_longitudinal_polar_phonon_meV": 14}, "structure": {"cell": {"a": 7.308, "c": 9.256}, "sites": [["In", "2a", 0, 0, 0], ["In", "2c", 0, 0.5, 0.25], ["Sn", "2b", 0, 0, 0.5], ["Te", "8g", 0.2224, 0.2401, 0.8422]], "relaxed_in": "r²SCAN+rVV10", "starting_structure": "a calculated one from the Open Quantum Materials Database"}, "ground_state": {"method": "r²SCAN+rVV10", "program": "dft", "energy_above_hull_meV_per_atom": 94, "magnetic_order": "none"}, "notes_on_the_results": {"notes": ["ε∞ is 13.87 and ε₀ is 30.5, and 1/ε∞ − 1/ε₀, as a mean over directions, is 0.0382. The longitudinal polar modes that screen most lie between 10 and 22 meV.", "Electrons, at the zone-boundary point k = (0, 0, 1): the conductivity mass is 0.29, and α uses ⟨√m⟩² = 0.30. Summed over the polar modes, α is 0.66, and with a mean phonon of 14 meV the length √(ħ/2mω) is 30.1 Å. The polaron is bound by 9.4 meV, and its mass is 0.33.", "Holes, at the zone-boundary point k = (0.5, 0, 0.5): the conductivity mass is 0.38, and α uses ⟨√m⟩² = 0.51. Summed over the polar modes, α is 0.85, and with a mean phonon of 14 meV the length √(ħ/2mω) is 23.2 Å. The polaron is bound by 12.0 meV, and its mass is 0.47. With the band's anisotropy, the coupling is taken to add to the polaron's mass as α = 1.18 would in a round band. By direction and band, the masses run from about 0.21 to 5.6 or more, so one mass stands for them only roughly.", "In this method a strain lowers the structure's energy, so it is mechanically unstable, and these values are for it undistorted.", "With so narrow a calculated gap, ε∞ and a light band's mass can be far off, and the polarons' values with them.", "The remaining notes are on the crystal's structure and ground state.", "The crystal's relaxation moved far from the starting structure.", "In r²SCAN+rVV10, a gap as narrow as this crystal's is often half the real one, or less."]}, "run_times": {"this_property": ["r²SCAN+rVV10 finite-difference Γ-point phonons with their ground state (7 atoms, 108 k-points): 98 s on 16 vCPUs (Intel Xeon).", "r²SCAN DFPT permittivity and Born charges with their ground state (7 atoms, 108 k-points, 256-point k-mesh for the density and further k-points of its own for the field's response): 1.7 min on 16 vCPUs (Intel Xeon).", "r²SCAN+rVV10 single point with band energies (7 atoms, 108 k-points, bands at 49 k-points): 32 s on 4 vCPUs (Intel Xeon).", "r²SCAN+rVV10 single point with band energies (7 atoms, 108 k-points, bands at 189 k-points): 28 s on 16 vCPUs (Intel Xeon).", "Together these used 63 vCPU-minutes."]}}